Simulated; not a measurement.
{"formula": "MgScRhO4", "space_group": "Imma", "property": "orbital make-up of the electronic states", "method": {"name": "r²SCAN, with Löwdin's projections of the states", "program": "our DFT code", "known_error": "In our tests on 61 crystals, our DFT code and VASP agreed within 0.05 eV on a centre and 1 point on a share nine times in ten, but another choice of orbitals often changes a share by 10 to 60% of itself, and typically moves a centre by 0.1 eV, or by 0.3 for an early metal's d and 0.7 for a metal's p."}, "notes": ["Our DFT code projects the states on free atoms' orbitals, made orthogonal by Löwdin's method, and our own script averages over energy, so counts and shares are approximate.", "A shell's centre is the mean energy of the middle 80% of its filled states, over all its element's atoms, and its marks are the means around their 10% and 90% points. Its count includes its share of the bonds, so a formally empty shell has one too.", "What a shell has below the lowest energy that is counted, as in the 2s bands of N, O and F, is left out, so its count can be short.", "Energies are from the valence-band top, and states are counted down to −12 eV. A shell may have gaps between its marks, so its centre is a mean and needn't be a level. Weight in a distant band can pull a mark far out, and the centre too.", "The shares of the highest filled and the lowest empty state are means over any states that are degenerate with them. Those within 0.3 eV can differ, since a flatter band nearby can outweigh that state.", "The rest of the states lies in shells that aren't named, such as most elements' outer s, or in no orbital, as between the atoms. Most metals' empty p shells aren't projected on, so their neighbours' counts and shares take in part of that weight.", "The d shell of Sc is wide enough to take in part of the neighbours' states, so its weight in the filled states can be too high.", "The remaining notes are on the crystal's structure and ground state.", "In our tests on compounds of Rh, Ir, Pd, Pt or Au with oxygen or a halogen, the gap in r²SCAN was typically 30 to 50% narrower than HSE06's, which may itself be too wide."], "structure": {"cell": {"a": 6.171, "b": 6.168, "c": 8.376}, "sites": [["Mg", "4e", 0, 0.25, 0.6334], ["Sc", "4c", 0.25, 0.25, 0.25], ["Rh", "4a", 0, 0, 0], ["O", "8h", 0, 0.0215, 0.2471], ["O", "8i", 0.2249, 0.25, 0.9969]], "relaxed_in": "r²SCAN", "starting_structure": "a calculated one from the Alexandria database"}, "values": {"filled_shells": {"Sc 3d": {"electrons_per_atom": 1.2, "centre_eV": -4.44, "lower_mark_eV": -6.1, "upper_mark_eV": -2.5}, "Rh 4d": {"electrons_per_atom": 7.3, "centre_eV": -2.55, "lower_mark_eV": -5.9, "upper_mark_eV": -0.5}, "O 2p": {"electrons_per_atom": 5.1, "centre_eV": -4.16, "lower_mark_eV": -5.9, "upper_mark_eV": -2.0}}, "shares_within_0.3_eV_of_the_valence_band_top_percent": {"Rh 4d": 60, "O 2p": 38, "Sc 3d": 1, "the rest": 2}, "shares_within_0.3_eV_of_the_conduction_band_bottom_percent": {"Rh 4d": 59, "O 2p": 20, "Sc 3d": 2, "the rest": 19}, "shares_of_the_highest_filled_state_percent": {"Rh 4d": 57, "O 2p": 42, "the rest": 1}, "shares_of_the_lowest_empty_state_percent": {"Rh 4d": 59, "O 2p": 16, "the rest": 25}}, "ground_state": {"method": "r²SCAN", "program": "our DFT code", "energy_above_hull_meV_per_atom": 9, "magnetic_order": "none"}, "run_times": {"this_property": ["Our DFT code, r²SCAN single point with density of states (14 atoms, 6×6×6 k-mesh, 13×13×13 k-mesh for the density of states): 20 s on 16 vCPUs (AMD EPYC)."]}}